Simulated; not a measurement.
{"formula": "Mg3CdO4", "space_group": "Pmn2_1", "property": "vacancy", "of": {"defect": "Cd vacancy", "charge": 0}, "method": {"name": "r²SCAN supercell, relaxed in a fixed cell", "program": "dft", "known_error": "In 25 pure metals the vacancy's energy was 0.3 eV from the measured one on average and up to 1.1 eV off, and five vacancies other than O's in compounds with a gap were 0.2 to 1.1 eV too low; no alloy or metallic compound was checked, and of magnetic compounds only two oxides, whose O vacancies were 0.3 and 0.9 eV too high."}, "notes": ["It is in a supercell of 64 atoms that repeats every 10.3 Å.", "In the compound the chemical potential of Cd is at most its element's, and wherever it is lower, the vacancy costs less by as much.", "Only the neutral defect was calculated, though in a crystal with a gap a charged one may cost less.", "The remaining notes are on the crystal's structure and ground state.", "The gap in r²SCAN is typically 20 to 30% too narrow, by our tests."], "caution": "Some of these results are doubtful; see the notes after them.", "values": {"formation_energy_with_its_atom_put_in_its_element_eV": 5.87, "the_same_with_no_atom_moved_eV": 6.28, "element_as": "hcp Cd (space group P6_3/mmc)", "change_of_net_moment_muB": 2.0}, "structure": {"cell": {"a": 6.705, "b": 5.798, "c": 5.269}, "sites": [["Mg", "2a", 0, 0.1748, 0], ["Mg", "4b", 0.2488, 0.6642, 0.0006], ["Cd", "2a", 0, 0.8355, 0.5057], ["O", "2a", 0, 0.1978, 0.6256], ["O", "2a", 0, 0.8402, 0.0797], ["O", "4b", 0.2311, 0.3457, 0.127]], "relaxed_in": "r²SCAN", "starting_structure": "a calculated one from the Alexandria database"}, "ground_state": {"method": "r²SCAN", "program": "dft", "energy_above_hull_meV_per_atom": 106, "magnetic_order": "none"}, "notes_on_the_results": {"notes": ["Relaxing moves the nearest atoms: 4 O by 0.13 to 0.36 Å outwards. The only distance that shortens by 0.4 Å or more, to under 3.6 Å, is Cd–O, from 3.02 to 2.48 Å.", "The crystal's gap in r²SCAN is 2.77 eV, and the vacancy leaves 1.0 electrons in it, about 0.5 eV above the valence band, and 2.0 empty states in it, about 0.5 eV above the valence band. Further filled levels lie up to about 0.2 eV above the valence band.", "Many real oxides, nitrides and halides trap a hole on one or two anions beside a cation's vacancy, and a functional without exact exchange tends to spread it. So such a vacancy's empty levels may lie much deeper in the gap, and nothing here shows that it is a shallow acceptor.", "A learned potential (PET-OMat) gave DFT its first guess, and found no other low minimum by pushing the atoms around this vacancy. From the undistorted crystal, DFT reached the same energy. Four further starting structures for DFT had a new bond between two of the vacancy's anions. Those gave no clearly lower form. Also relaxed: the same site from a starting structure with bonded anions, 1.42 eV higher (its largest move is O's 1.12 Å, its shortest new contact is O–O at 1.52 Å and its highest filled level lies about 1.0 eV above the valence band); the same site from a starting structure with bonded anions, 1.62 eV higher (its largest move is O's 1.08 Å, its shortest new contact is O–O at 1.53 Å and its highest filled level lies about 0.9 eV above the valence band); the same site from a starting structure with bonded anions, 1.66 eV higher (its largest move is O's 1.54 Å, its shortest new contact is O–O at 1.55 Å and its highest filled level lies about 0.9 eV above the valence band); the same site from a starting structure with bonded anions, 1.70 eV higher.", "The remaining notes are on the crystal's structure and ground state.", "Another structure of this formula, one built by analogy with a form of Ca₃CdO₄, in space group Cmmm, lies 29 meV per atom below the crystal."]}, "run_times": {"this_property": ["The learned potential PET-OMat, relaxations of a supercell with a vacancy (63 atoms, 1 defect position): 31 s on 16 vCPUs (AMD EPYC).", "r²SCAN relaxation in a fixed cell, 9 runs (2×2×2 k-mesh): from 12 s (64 atoms, 5 steps) to 55 s (63 atoms, 9 steps) on 16 vCPUs, summing to 4.2 min.", "r²SCAN single point, 18 runs (63 atoms, spin-polarised): from 18 s (2×2×2 k-mesh) to 69 s (3×3×3 k-mesh) on 16 vCPUs, summing to 10 min.", "r²SCAN single point, 2 runs (16 atoms): 7 s (32 k-points) and 14 s (108 k-points) on 4 vCPUs (Intel Xeon).", "Together these used 4.0 vCPU-hours.", "Its runs, timed or not, include those on the perfect crystal, but not any shared ones behind its element's energy."]}}